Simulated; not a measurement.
{"formula": "Ba7SrTi8O24", "space_group": "I4mm", "property": "vacancy", "of": {"defect": "O vacancy", "site": ["O", "8d", 0.2466, 0, 0.8671], "charge": 0}, "method": {"name": "r²SCAN supercell, relaxed in a fixed cell", "program": "dft", "known_error": "In 25 pure metals the vacancy's energy was 0.3 eV from the measured one on average and up to 1.1 eV off, and O's in twelve oxides 0.8 eV and up to 1.9; no alloy or metallic compound was checked, and of magnetic compounds only two oxides, whose O vacancies were 0.3 and 0.9 eV too high."}, "notes": ["It is in a supercell of 80 atoms that repeats every 9.9 Å.", "In the compound the chemical potential of O is at most its element's, and wherever it is lower, the vacancy costs less by as much.", "This functional tends to spread electrons that may really be localised, with a distortion and a deep level, and no starting structure was made to localise one.", "Only the neutral defect was calculated, though in a crystal with a gap a charged one may cost less.", "An element's sites are numbered in the order in which the structure lists them.", "The remaining notes are on the crystal's structure and ground state.", "The gap in r²SCAN is typically 20 to 30% too narrow, by our tests."], "caution": "Some of these results are doubtful; see the notes after them.", "values": {"formation_energy_with_its_atom_put_in_its_element_eV": 5.18, "the_same_with_no_atom_moved_eV": 6.37, "element_as": "O₂ molecules", "change_of_net_moment_muB": 0.0}, "structure": {"cell": {"a": 7.928, "c": 16.353}, "sites": [["Ba", "2a", 0, 0, 0], ["Ba", "2a", 0, 0, 0.2486], ["Ba", "2a", 0, 0, 0.4981], ["Ba", "4b", 0, 0.5, 0.2488], ["Ba", "4b", 0, 0.5, 0.499], ["Sr", "2a", 0, 0, 0.7528], ["Ti", "8c", 0.2482, 0.2482, 0.6292], ["Ti", "8c", 0.2489, 0.2489, 0.8774], ["O", "8c", 0.2455, 0.2455, 0.7406], ["O", "8c", 0.2494, 0.2494, 0.9894], ["O", "8d", 0.2466, 0, 0.8671], ["O", "8d", 0.2481, 0, 0.6189], ["O", "8d", 0.251, 0, 0.1201], ["O", "8d", 0.2511, 0, 0.3679]], "relaxed_in": "r²SCAN", "starting_structure": "an ordered model of a disordered alloy, made by putting other elements into a structure from the Materials Project or the Crystallography Open Database and relaxing it with the learned potential PET-OMat"}, "ground_state": {"method": "r²SCAN", "program": "dft", "energy_above_hull_meV_per_atom": 4, "magnetic_order": "none"}, "notes_on_the_results": {"notes": ["Of the sites that DFT relaxed, the cheapest is O3.", "Relaxing moves the nearest atoms: 2 Ti by 0.22 Å outwards on average.", "The crystal's gap in r²SCAN is 2.24 eV, and the vacancy leaves 2.0 electrons in the conduction band or near it. Electrons or holes crowd the band of so small a cell, and an estimate of that, 0.43 eV, has been taken off the energy. Even so, the vacancy's energy can lie 0.5 eV from a lone one's.", "A learned potential (PET-OMat) gave DFT its first guesses, and found no other low minimum by pushing the atoms around this vacancy. Also relaxed: O1, 0.01 eV higher (its largest move is Ti's 0.41 Å, its shortest new contact is O–Ti at 1.81 Å and its highest filled level lies about 2.4 eV above the valence band); O4, 0.05 eV higher (its largest move is Ti's 0.24 Å and its highest filled level lies about 2.4 eV above the valence band); O2, 0.07 eV higher (its largest move is Ti's 0.41 Å, its shortest new contact is O–Ti at 1.80 Å and its highest filled level lies about 2.4 eV above the valence band); O5, 0.11 eV higher; O6, 0.12 eV higher."]}, "run_times": {"this_property": ["The learned potential PET-OMat, relaxations of a supercell with a vacancy (79 atoms, 6 defect positions): 1.9 min on 16 vCPUs (AMD EPYC).", "r²SCAN relaxation in a fixed cell, 9 runs (8 k-points): from 36 s (79 atoms, 5 steps) to 67 s (79 atoms, 10 steps) on 16 vCPUs (AMD EPYC), summing to 7.8 min.", "r²SCAN single point, 28 runs (79 atoms): from 24 s (8 k-points) to 67 s (8 k-points, spin-polarised) on 16 vCPUs (AMD EPYC), summing to 21 min.", "r²SCAN single point, 2 runs (40 atoms): 27 s (16 k-points) and 33 s (32 k-points) on 4 vCPUs (AMD EPYC).", "Together these used 8.2 vCPU-hours.", "Its runs, timed or not, include those on the perfect crystal, but not any shared ones behind its element's energy."]}}